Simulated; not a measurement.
{"formula": "Ba3GaSb3", "space_group": "Pnma", "property": "band gap under pressure", "method": {"name": "r²SCAN+rVV10, from cells of slightly less and more volume with the shape and atoms relaxed, at 0 K", "program": "dft", "known_error": "In our tests of r²SCAN on nine mostly stiff crystals without moments, the gap's dE/d ln V was on average 1.0 eV from the measured one and its dE/dP 7 meV per GPa, though a soft crystal's error per GPa can be many times that."}, "notes": ["The slopes leave out spin–orbit coupling, which can change them.", "The remaining notes are on the crystal's structure and ground state.", "Without spin–orbit coupling, a narrow gap in r²SCAN+rVV10 of a compound of Sb, Te, Hg or Tl can be too wide as well as too narrow.", "With spin–orbit coupling a gap in r²SCAN+rVV10 is usually too narrow, so it needn't be nearer the real one than the gap without."], "caution": "The crystal's structure or ground state is in some doubt; see the notes after the results.", "structure": {"cell": {"a": 14.139, "b": 21.175, "c": 7.158}, "sites": [["Ba", "4c", 0.0165, 0.25, 0.176], ["Ba", "4c", 0.2346, 0.25, 0.6995], ["Ba", "8d", 0.0094, 0.0768, 0.7708], ["Ba", "8d", 0.2378, 0.0768, 0.3048], ["Ga", "8d", 0.1264, 0.6634, 0.5153], ["Sb", "4c", 0.2681, 0.25, 0.209], ["Sb", "4c", 0.4809, 0.25, 0.8195], ["Sb", "8d", 0.0126, 0.5897, 0.7304], ["Sb", "8d", 0.241, 0.5898, 0.3014]], "relaxed_in": "r²SCAN+rVV10", "starting_structure": "a calculated one from the Materials Project"}, "values": {"gap_slope_with_pressure_meV_per_GPa": -35.8, "gap_slope_with_log_volume_eV": 1.23, "least_direct_gap_slope_with_log_volume_eV": 1.23, "hydrostatic_bulk_modulus_GPa": 34.3}, "ground_state": {"method": "r²SCAN+rVV10", "program": "dft", "energy_above_hull_meV_per_atom": 0, "band_gap_eV": 0.57, "band_gap_with_spin_orbit_eV": 0.38, "magnetic_order": "none"}, "notes_on_the_results": {"notes": ["With 2% less and more volume (steps of 0.02 in ln V), and the shape and atoms relaxed, the pressure changes by +0.72 and −0.66 GPa, which is a bulk modulus of 34.3 GPa. Each 1% of volume changes a by 0.32%, b by 0.35% and c by 0.32%.", "The r²SCAN+rVV10 gap changes by −25 meV when squeezed and by +24 meV when stretched, so dE/d ln V is 1.23 eV and dE/dP is −35.8 meV per GPa.", "The gap stays direct, so the least direct gap has nearly the same slope.", "The remaining notes are on the crystal's structure and ground state.", "The ground state's band edges weren't searched for again with spin–orbit coupling, so its gap with that may be too wide."]}, "run_times": {"this_property": ["r²SCAN+rVV10 relaxation in a fixed cell, 6 runs (56 atoms, 30 k-points): from 86 s (1 step) to 2.8 min (3 steps) on 16 vCPUs, summing to 11 min.", "r²SCAN+rVV10 single point with band energies, 3 runs (56 atoms, bands at 12 k-points): from 31 s to 1.9 min (both of those: 12 k-points) on 16 vCPUs, summing to 3.2 min.", "Together these used 3.7 vCPU-hours."]}}